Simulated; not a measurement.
{"formula": "Sr2HoSbO6", "space_group": "P2_1/c", "property": "phonon spectrum", "method": {"name": "harmonic phonons by finite displacements in r²SCAN", "program": "Our DFT code for the forces and phonopy 4.13 for the interpolation, with our own scripts for the force constants and sums", "known_error": "In our tests of r²SCAN on insulators without moments, the highest optical frequency at Γ, without any longitudinal shift, was typically 1.3% from the measured one (91 crystals) and the entropy at 298 K 1.2% (62), with nine in ten within about 6 and 4%, but one soft polar mode was 30% too low."}, "notes": ["The force constants are from frozen waves at 8 distinct wavevectors, on a superlattice that is at least 11 Å across.", "The LO–TO splitting is from Born charges and ε∞ found by perturbation theory in our DFT code with r²SCAN.", "The sums over the modes are given whether or not the crystal survives to each temperature, and leave out anharmonicity and thermal expansion.", "The sums also lack the part of the 4f electrons that are held in the core.", "An instability between the calculated wavevectors could be missed, as could a weak one to a uniform strain.", "The Debye temperature is that of a Debye spectrum with the same mean frequency, and can lie far from the usual one, which rests on the sound waves.", "The dispersion's lines are in the reciprocal axes of the conventional cell, and run from Γ up to the wave that doubles the primitive cell. A point with * is interpolated, which is least sure for the lowest branches, and can make a real mode imaginary. At ζ = 0 the longitudinal modes have their shift for that direction.", "Wavevectors q are in the reciprocal axes of the conventional cell.", "Our tests of these vibrations against measurement had no crystal with a partly filled 4f shell in the core.", "The values leave out spin–orbit coupling.", "The remaining notes are on the crystal's structure and ground state.", "Ho is calculated as trivalent, with its 4f electrons held in the core, so their moment and levels are left out. Its PAW file is pslibrary's, regenerated with an added f projector that was set by agreement with VASP.", "The gap in r²SCAN is usually too narrow, but the 4f levels that are left out, above all Pr's and Tb's, can really lie inside a wide gap, and make the real one narrower still.", "The ground state's values with spin–orbit coupling are our DFT code's without it, plus the changes that VASP finds in r²SCAN, since our DFT code can't add it with our PAW files that hold 4f electrons in the core."], "caution": "The crystal's structure or ground state is in some doubt; see the notes after the results.", "structure": {"cell": {"a": 5.804, "b": 5.847, "c": 10.051, "beta": 125.07}, "sites": [["Sr", "4e", 0.2578, 0.0315, 0.7505], ["Ho", "2a", 0, 0, 0], ["Sb", "2d", 0.5, 0, 0.5], ["O", "4e", 0.1905, 0.0187, 0.2642], ["O", "4e", 0.2675, 0.7023, 0.038], ["O", "4e", 0.3406, 0.228, 0.04]], "relaxed_in": "r²SCAN", "starting_structure": "a calculated one from the Materials Project"}, "values": {"has_imaginary_modes": false, "highest_frequency_cm-1": 751, "optical_frequencies_at_gamma_cm-1": [89, 92, 97, 104, 112, 113, 114, 122, 128, 130, 134, 136, 140, 141, 146, 149, 156, 170, 184, 192, 194, 199, 200, 213, 217, 245, 253, 255, 265, 272, 276, 305, 324, 330, 338, 342, 351, 366, 373, 387, 395, 406, 411, 439, 456, 575, 577, 579, 602, 604, 606, 612, 614, 619, 705, 737, 751], "frequencies_at_zone_boundary_cm-1": {"q = (0, 0, 1/2)": [61, 61, 63, 63, 105, 105, 109, 109, 115, 115, 119, 119, 124, 124, 141, 141, 154, 154, 159, 159, 172, 172, 197, 197, 209, 209, 214, 214, 245, 245, 264, 264, 273, 273, 314, 314, 334, 334, 356, 356, 385, 385, 401, 401, 424, 424, 447, 447, 576, 576, 582, 582, 605, 605, 616, 616, 717, 717, 746, 746], "q = (1/2, 0, 0)": [67, 75, 80, 89, 93, 98, 100, 101, 106, 108, 116, 125, 134, 147, 148, 153, 163, 164, 171, 174, 179, 182, 185, 186, 199, 200, 202, 210, 241, 244, 244, 247, 295, 295, 317, 331, 345, 354, 358, 359, 363, 369, 382, 391, 439, 441, 458, 459, 545, 546, 550, 553, 623, 627, 630, 630, 729, 730, 744, 746], "q = (1/2, 1/2, 1/2)": [70, 70, 85, 85, 94, 94, 108, 108, 108, 108, 118, 118, 129, 129, 132, 132, 138, 138, 183, 183, 186, 186, 195, 195, 210, 210, 212, 212, 263, 263, 269, 269, 286, 286, 318, 318, 340, 340, 368, 368, 369, 369, 382, 382, 439, 439, 459, 459, 579, 579, 602, 602, 608, 608, 612, 612, 706, 706, 737, 737], "q = (0, 1/2, 1/2)": [71, 71, 87, 87, 94, 94, 102, 102, 103, 103, 125, 125, 144, 144, 167, 167, 167, 167, 179, 179, 181, 181, 187, 187, 197, 197, 200, 200, 242, 242, 264, 264, 288, 288, 321, 321, 356, 356, 367, 367, 372, 372, 386, 386, 429, 429, 443, 443, 548, 548, 554, 554, 626, 626, 632, 632, 728, 728, 745, 745], "q = (1/2, 0, 1/2)": [79, 79, 80, 80, 96, 96, 99, 99, 112, 112, 122, 122, 131, 131, 147, 147, 158, 158, 171, 171, 179, 179, 182, 182, 204, 204, 206, 206, 246, 246, 264, 264, 281, 281, 326, 326, 344, 344, 356, 356, 367, 367, 389, 389, 442, 442, 459, 459, 546, 546, 583, 583, 608, 608, 626, 626, 727, 727, 741, 741], "q = (1/2, 1/2, 0)": [80, 80, 87, 87, 97, 97, 100, 100, 106, 106, 116, 116, 131, 131, 134, 134, 172, 172, 176, 176, 183, 183, 187, 187, 206, 206, 213, 213, 249, 249, 281, 281, 295, 295, 319, 319, 341, 341, 359, 359, 374, 374, 380, 380, 446, 446, 451, 451, 560, 560, 603, 603, 608, 608, 614, 614, 725, 725, 730, 730], "q = (0, 1/2, 0)": [82, 82, 86, 86, 94, 94, 100, 100, 108, 108, 122, 122, 131, 131, 158, 158, 159, 159, 176, 176, 179, 179, 189, 189, 202, 202, 216, 216, 242, 242, 265, 265, 296, 296, 316, 316, 337, 337, 366, 366, 382, 382, 392, 392, 423, 423, 446, 446, 554, 554, 581, 581, 608, 608, 630, 630, 726, 726, 741, 741]}, "dispersion_cm-1": {"(ζ, 0, 0)": {"ζ = 0": [0, 0, 0, 89, 93, 97, 104, 112, 113, 114, 122, 128, 130, 136, 138, 140, 141, 149, 153, 156, 170, 184, 194, 198, 199, 213, 217, 239, 245, 253, 255, 265, 273, 278, 305, 326, 330, 338, 345, 366, 372, 387, 395, 406, 411, 439, 454, 456, 575, 577, 579, 602, 603, 606, 614, 615, 705, 719, 737, 751], "ζ = 1/4*": [55, 59, 79, 83, 96, 97, 103, 106, 116, 120, 120, 126, 127, 132, 137, 145, 147, 157, 162, 163, 166, 181, 185, 194, 201, 206, 216, 230, 246, 246, 250, 263, 281, 289, 319, 322, 332, 343, 348, 361, 372, 380, 387, 400, 424, 443, 455, 459, 558, 559, 566, 577, 615, 619, 620, 622, 722, 725, 736, 750], "ζ = 1/2": [67, 75, 80, 89, 93, 98, 100, 101, 106, 108, 116, 125, 134, 147, 148, 153, 163, 164, 171, 174, 179, 182, 185, 186, 199, 200, 202, 210, 241, 244, 244, 247, 295, 295, 317, 331, 345, 354, 358, 359, 363, 369, 382, 391, 439, 441, 458, 459, 545, 546, 550, 553, 623, 627, 630, 630, 729, 730, 744, 746]}, "(0, ζ, 0)": {"ζ = 0": [0, 0, 0, 89, 92, 97, 106, 112, 113, 114, 124, 128, 130, 134, 136, 140, 146, 149, 152, 156, 170, 189, 192, 194, 200, 212, 217, 236, 245, 253, 256, 265, 272, 276, 309, 324, 338, 342, 351, 366, 373, 386, 395, 406, 411, 427, 439, 460, 575, 577, 579, 602, 604, 612, 613, 619, 705, 717, 737, 751], "ζ = 1/4*": [48, 51, 76, 87, 95, 99, 104, 108, 113, 116, 120, 127, 128, 131, 133, 142, 154, 157, 163, 170, 171, 187, 190, 193, 202, 206, 216, 232, 242, 252, 257, 271, 275, 292, 311, 320, 338, 342, 354, 368, 376, 380, 400, 405, 406, 428, 442, 454, 564, 565, 577, 594, 605, 611, 623, 626, 719, 719, 734, 751], "ζ = 1/2": [82, 82, 86, 86, 94, 94, 100, 100, 108, 108, 122, 122, 131, 131, 158, 158, 159, 159, 176, 176, 179, 179, 189, 189, 202, 202, 216, 216, 242, 242, 265, 265, 296, 296, 316, 316, 337, 337, 366, 366, 382, 382, 392, 392, 423, 423, 446, 446, 554, 554, 581, 581, 608, 608, 630, 630, 726, 726, 741, 741]}, "(0, 0, ζ)": {"ζ = 0": [0, 0, 0, 89, 92, 97, 104, 112, 114, 116, 122, 128, 130, 136, 140, 141, 146, 147, 149, 156, 170, 184, 193, 199, 199, 213, 217, 240, 245, 253, 255, 265, 272, 279, 305, 325, 330, 338, 351, 366, 372, 387, 395, 406, 411, 439, 442, 456, 575, 577, 579, 603, 603, 606, 614, 619, 705, 718, 737, 751], "ζ = 1/4*": [33, 34, 64, 82, 83, 103, 103, 108, 112, 118, 123, 125, 129, 138, 143, 143, 145, 150, 152, 159, 166, 186, 189, 199, 201, 212, 215, 231, 243, 251, 258, 266, 270, 278, 308, 322, 331, 337, 352, 362, 376, 390, 394, 408, 412, 435, 443, 453, 575, 577, 579, 595, 603, 606, 615, 618, 711, 718, 740, 751], "ζ = 1/2": [61, 61, 63, 63, 105, 105, 109, 109, 115, 115, 119, 119, 124, 124, 141, 141, 154, 154, 159, 159, 172, 172, 197, 197, 209, 209, 214, 214, 245, 245, 264, 264, 273, 273, 314, 314, 334, 334, 356, 356, 385, 385, 401, 401, 424, 424, 447, 447, 576, 576, 582, 582, 605, 605, 616, 616, 717, 717, 746, 746]}}, "density_of_states": {"bin_width_cm-1": 40, "percent_of_modes": [0, 4, 14, 11, 12, 6, 7, 5, 6, 8, 3, 4, 0, 2, 5, 7, 0, 1, 6]}, "mean_frequency_cm-1": 309, "mean_frequency_by_element_cm-1": {"Sr": 130, "Ho": 153, "Sb": 251, "O": 405}, "debye_temperature_of_the_mean_frequency_K": 593, "widest_gap_cm-1": 83, "branch_groups": [{"branches": 48, "range_cm-1": [0, 462], "kinetic_energy_percent": {"O": 51, "Sr": 25, "Ho": 12, "Sb": 12}}, {"branches": 8, "range_cm-1": [545, 633], "kinetic_energy_percent": {"O": 97}}, {"branches": 4, "range_cm-1": [705, 751], "kinetic_energy_percent": {"O": 97}}], "zero_point_energy_meV_per_atom": 57.5, "vibrational_free_energy_meV_per_atom": {"50 K": 57, "100 K": 55, "200 K": 44, "298 K": 24, "600 K": -75, "1000 K": -263}, "vibrational_entropy_J_per_K_mol_atoms": {"50 K": 1.7, "100 K": 6.5, "200 K": 15.8, "298 K": 23.2, "600 K": 38.6, "1000 K": 50.9}, "isochoric_heat_capacity_J_per_K_mol_atoms": {"50 K": 4.1, "100 K": 10.0, "200 K": 16.8, "298 K": 20.2, "600 K": 23.5, "1000 K": 24.4}, "isochoric_specific_heat_at_298_K_J_per_g_K": 0.361, "mean_on_site_force_constant_N_per_m": {"Sr": 105, "Ho": 282, "Sb": 596, "O": 187}, "rms_displacement_along_one_axis_at_298_K_Å": {"Sr": 0.085, "Ho": 0.059, "Sb": 0.051, "O": 0.089}, "rms_displacement_along_one_axis_at_0_K_Å": {"Sr": 0.041, "Ho": 0.029, "Sb": 0.027, "O": 0.059}, "rms_displacement_by_axis_at_298_K_Å": {"Sr": {"a": 0.083, "b": 0.088, "c": 0.084}, "Ho": {"a": 0.059, "b": 0.059, "c": 0.06}, "Sb": {"a": 0.052, "b": 0.052, "c": 0.051}, "O": {"a": 0.087, "b": 0.091, "c": 0.088}}}, "ground_state": {"method": "r²SCAN", "program": "our DFT code", "energy_above_hull_meV_per_atom": 0, "magnetic_order_without_4f_moments": "none"}, "notes_on_the_results": {"notes": ["The optical frequencies at Γ are without the shift of the longitudinal modes, which takes none above the highest.", "The zone's boundary is listed only where a wave doubles the cell. The softest mode there has 34% of its kinetic energy on Sr, 33% on Ho, 17% on Sb and 15% on O.", "The remaining notes are on the crystal's structure and ground state.", "Learned potentials relaxed some other structures of this formula and put them higher, and DFT didn't calculate them, so one may still be lower."]}, "run_times": {"this_property": ["Our DFT code, r²SCAN single point, 37 runs (20 atoms, 32 k-points): 16 to 30 s each on 4 vCPUs (AMD EPYC), summing to 13 min.", "Our DFT code, r²SCAN single point, 108 runs (40 atoms, 16 k-points): 11 to 19 s each on 16 vCPUs (AMD EPYC), summing to 26 min.", "Our DFT code, r²SCAN DFPT permittivity and Born charges with their ground state (20 atoms, 36 k-points, 144-point k-mesh for the field's response in a reduced basis): 2.5 min on 16 vCPUs (AMD EPYC).", "phonopy, phonon spectrum and thermal properties from given force constants (20 atoms): 12 s on 4 vCPUs (Intel Xeon).", "phonopy, phonon density of states from given force constants (20 atoms): 5 s on 4 vCPUs (Intel Xeon).", "phonopy, phonon dispersion from given force constants (20 atoms): 2 s on 4 vCPUs (Intel Xeon).", "Together these used 8.4 vCPU-hours."]}}